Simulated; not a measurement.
{"formula": "VRhIrPt", "space_group": "Pmmm", "property": "magnetic ground state among collinear orders", "method": {"name": "r²SCAN", "program": "dft", "known_error": "On metals of V to Ni other than oxides and halides in our tests, it told rightly whether a magnet has a net moment or is an antiferromagnet in 82 of 96, made strong magnets' net moments 14% too large on average, and gave moments to 13 of 22 that have no magnetic order. Its competing phases and elements may have used any of our builds. Put on one zero, their energies agreed within 0.13 meV per atom in nine of ten, but about one magnetic run in fifty ended in another state."}, "notes": ["The moments are spins alone, and a site's is that within a sphere whose radius is about 0.4 of its atom's shortest bond.", "The values with spin–orbit coupling rest on a further run, with no atom moved and the spins started along c. All the others leave it out.", "The polarisation is averaged over about 0.1 eV.", "Moments that are too large can reverse the polarisation's sign, as they do in iron.", "In our tests r²SCAN made most magnetic metals' net moments too large, a few by over half. A weak moment can be several times too large, and even a large one may not be real."], "caution": "Some of these results are doubtful; see the notes after them.", "structure": {"cell": {"a": 3.77, "b": 3.82, "c": 3.881}, "sites": [["V", "1a", 0, 0, 0], ["Rh", "1d", 0.5, 0, 0.5], ["Ir", "1f", 0.5, 0.5, 0], ["Pt", "1g", 0, 0.5, 0.5]], "relaxed_in": "r²SCAN", "starting_structure": "a calculated one from the Alexandria database"}, "values": {"magnetic_order": "ferromagnetic", "kind_of_order_is_decided_in_this_method": false, "net_moment_μB_per_formula_unit": 0.56, "magnetisation_T": 0.12, "site_moments_μB": {"V": 0.94, "Rh": -0.17, "Ir": -0.21, "Pt": -0.05}, "spin_polarisation_at_fermi_level_percent": 42, "with_spin_orbit": {"sizes_of_spin_moments_μB": {"V": 0.94, "Rh": 0.16, "Ir": 0.2}, "net_spin_moment_μB_per_formula_unit": 0.58}, "without_it_on_the_same_k_points": {"sizes_of_spin_moments_μB": {"V": 0.94, "Rh": 0.16, "Ir": 0.21}, "net_spin_moment_μB_per_formula_unit": 0.57}, "list_of_orders": [{"order": "parallel spins", "energy_meV_per_magnetic_atom": 0}, {"order": "spins opposed in all of the V–V pairs at 3.77 Å, all at 3.82 Å and all at 3.88 Å", "energy_meV_per_magnetic_atom": 4.1}, {"order": "spins opposed in none of the V–V pairs at 3.77 Å, none at 3.82 Å and half at 3.88 Å", "energy_meV_per_magnetic_atom": 17.4}, {"order": "spins opposed in none of the V–V pairs at 3.77 Å, none at 3.82 Å and all at 3.88 Å", "energy_meV_per_magnetic_atom": 20}]}, "ground_state": {"method": "r²SCAN", "program": "dft", "energy_above_hull_meV_per_atom": 24}, "notes_on_the_results": {"notes": ["By their coarse meshes of k-points, the list's energies can be several meV off.", "The magnetic order is undecided, since the lowest states are too close to rank with confidence. One of them has opposed spins and no net moment, and the values are for another.", "This is the lowest state found from ten collinear starts. The list's distances and energies, per V, are from rougher runs with fewer k-points, on the structure relaxed from parallel spins. With the two compared states relaxed and with the full k-points, the best other state lies 3.9 meV per V higher. The list leaves out further states, from +33 up."]}}